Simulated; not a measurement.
{"formula": "BaMn4O8", "space_group": "I4/m", "property": "surface energy and work function", "of": {"face": "(1 1 0)", "termination": "half a plane of O, with half a plane of Ba at 0.30 Å, half a plane of O at 0.59 Å and Mn at 1.54 Å beneath it as cut"}, "method": {"name": "r²SCAN on a slab", "program": "dft", "known_error": "In our r²SCAN tests on four faces of Fe and Ni, work functions were 0.25 to 1.0 eV too low, and Fe's mean surface energy matched measurement; other magnets' are untested."}, "notes": ["The slab was started in the crystal's magnetic order, and no other was tried at the face.", "The surface stress is rough: in our test on one face of a metal, it went from 0.8 to 1.9 N/m with the mesh and the thickness.", "The moments are sizes, for each element's outermost atoms, however deep those lie. Each is within a sphere whose radius is about 0.4 of its atom's shortest bond, so a change in that bond at the face changes the value by that alone.", "The cut isn't flat, but goes round some atoms.", "The cut breaks 19.1 Ba–O (2.82 to 3.22 Å) and 14.3 Mn–O (1.92 to 2.06 Å) bonds per nm², for the two new faces together.", "The slab's atoms weren't shaken in DFT, so any distortion that orders the orbitals at the face may have been missed. In our tests with a U on six faces whose ions have a choice of orbitals, shaking lowered two surface energies, by 12 and 23%.", "The slab is bare and stoichiometric. A learned potential (PET-OMat) chose its cut and starting positions, from which r²SCAN relaxed it. A reconstruction may have been missed, and no other thickness was tried.", "The remaining notes are on the crystal's structure and ground state.", "Without a U, r²SCAN can turn an insulating oxide or halide with moments into a metal.", "r²SCAN can give a metal moments that are too large, or that the real one lacks, and can choose the wrong order."], "caution": "Some of these results are doubtful; see the notes after them.", "structure": {"cell": {"a": 9.586, "c": 3.087}, "sites": [["Ba", "2a", 0, 0, 0], ["Mn", "8h", 0.1519, 0.3358, 0], ["O", "8h", 0.0419, 0.6667, 0], ["O", "8h", 0.3058, 0.6506, 0]], "relaxed_in": "r²SCAN", "starting_structure": "a calculated one from the Materials Project", "slab": {"atoms": 52, "thickness_A": 13.6, "surface_cell": {"a": 3.09, "b": 13.56, "gamma": 90.0}}}, "values": {"surface_energy_J_per_m2": 1.39, "work_function_eV": 4.26, "tensile_surface_stress_averaged_over_directions_N_per_m": 1.0, "outer_atoms_move_out_from_slab_middle_A": {"O": -0.25}, "moment_within_spheres_of_topmost_atoms_μB": {"Mn": {"least": 2.85, "greatest": 3.24}}, "their_moment_within_spheres_in_the_crystal_μB": {"Mn": 2.93}}, "ground_state": {"method": "r²SCAN", "program": "dft", "energy_above_hull_meV_per_atom": 61, "magnetic_order": "antiferromagnetic"}, "notes_on_the_results": {"notes": ["In r²SCAN+U (U = 1.7 eV on Mn) the crystal is a metal. Here it's relaxed and cut without the U, which our slabs keep only for closed shells, or for magnets with a clear gap. The slab's d or f electrons may still have settled in other orbitals than the crystal's, which isn't checked directly.", "The remaining notes are on the crystal's structure and ground state.", "The crystal's relaxation began in space group C2/m with 13 atoms in the primitive cell, and ended within 0.03 Å of the higher symmetry of space group I4/m.", "Another structure of this formula, one from the Materials Project in space group P1, lies 37 meV per atom below the crystal."]}, "run_times": {"this_property": ["The learned potential PET-OMat, first guess at the structure, which DFT may not use (26 atoms): 11 s on 4 vCPUs (AMD EPYC).", "The learned potential PET-OMat, screening and relaxations of candidate slabs, 5 runs: from 12 s (at most 96 atoms) to 5.9 min (at most 154 atoms, 7 faces) on 16 vCPUs, summing to 11 min.", "r²SCAN relaxation in a fixed cell, 3 runs (spin-polarised, cell with vacuum, 7 steps): from 2.6 min (52 atoms, 36 k-points) to 5.9 min (104 atoms, 16 k-points) on 16 vCPUs (AMD EPYC), summing to 14 min.", "r²SCAN single point, 6 runs (spin-polarised): from 82 s (26 atoms, 720 k-points) to 6.5 min (104 atoms, 36 k-points, cell with vacuum) on 16 vCPUs (AMD EPYC), summing to 21 min.", "r²SCAN single point with band energies (104 atoms, 36 k-points, bands at 14 k-points, spin-polarised, cell with vacuum): 8.2 min on 16 vCPUs (AMD EPYC).", "Together these used 15 vCPU-hours.", "These runs were for 3 cuts of its faces together."]}}